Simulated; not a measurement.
{"formula": "C6H14O2S2", "space_group": "P-1", "property": "electric field gradients and quadrupole couplings", "method": {"name": "r²SCAN+rVV10", "program": "dft", "known_error": "In our tests on 74 crystals, 83 quadrupole couplings of various elements lay typically 10% from the measured ones, and within 25% four times in five, though small ones can be far off."}, "notes": ["The gradients are for atoms at rest. Vzz is the tensor's principal value of largest size. A coupling is the size of eQVzz/h, for the isotope's tabulated quadrupole moment Q (Stone, IAEA, INDC(NDS)-0833, 2021). A site's number counts its element's sites in the structure's order.", "Our tests had no ²H. Where water or a CH₃, NH₃ or NH₄ group turns, a measured coupling is an average, and can be far smaller.", "The remaining notes are on the crystal's structure and ground state.", "In a crystal of molecules, the gap in r²SCAN+rVV10 was typically 35 to 45% narrower than by G₀W₀ in our tests."], "values": {"sites": {"C1": {"Vzz_1e21_V_per_m2": 2.0, "asymmetry": 0.59}, "C2": {"Vzz_1e21_V_per_m2": 0.99, "asymmetry": 0.17}, "C3": {"Vzz_1e21_V_per_m2": 2.2, "asymmetry": 0.29}, "H1": {"Vzz_1e21_V_per_m2": 2.56, "asymmetry": 0.04, "isotope": "2H", "quadrupole_coupling_size_MHz": 0.177, "highest_NQR_line_MHz": 0.135}, "H2": {"Vzz_1e21_V_per_m2": 2.78, "asymmetry": 0.03, "isotope": "2H", "quadrupole_coupling_size_MHz": 0.192, "highest_NQR_line_MHz": 0.146}, "H3": {"Vzz_1e21_V_per_m2": 2.58, "asymmetry": 0.02, "isotope": "2H", "quadrupole_coupling_size_MHz": 0.178, "highest_NQR_line_MHz": 0.135}, "H4": {"Vzz_1e21_V_per_m2": 2.81, "asymmetry": 0.03, "isotope": "2H", "quadrupole_coupling_size_MHz": 0.194, "highest_NQR_line_MHz": 0.147}, "H5": {"Vzz_1e21_V_per_m2": 2.6, "asymmetry": 0.03, "isotope": "2H", "quadrupole_coupling_size_MHz": 0.18, "highest_NQR_line_MHz": 0.136}, "H6": {"Vzz_1e21_V_per_m2": 2.77, "asymmetry": 0.03, "isotope": "2H", "quadrupole_coupling_size_MHz": 0.191, "highest_NQR_line_MHz": 0.145}, "H7": {"Vzz_1e21_V_per_m2": 2.62, "asymmetry": 0.02, "isotope": "2H", "quadrupole_coupling_size_MHz": 0.181, "highest_NQR_line_MHz": 0.137}, "O": {"Vzz_1e21_V_per_m2": 16.1, "asymmetry": 0.3, "Vzz_axis": "towards a neighbouring S", "isotope": "17O", "quadrupole_coupling_size_MHz": 9.98, "highest_NQR_line_MHz": 2.94}, "S": {"Vzz_1e21_V_per_m2": -18.5, "asymmetry": 0.35, "isotope": "33S", "quadrupole_coupling_size_MHz": 31.1, "highest_NQR_line_MHz": 15.8}}}, "structure": {"cell": {"a": 5.259, "b": 5.505, "c": 8.116, "alpha": 86.43, "beta": 84.21, "gamma": 65.49}, "sites": [["C", "2i", 0.1164, 0.3716, 0.4687], ["C", "2i", 0.3076, 0.7987, 0.1225], ["C", "2i", 0.3235, 0.9561, 0.2647], ["H", "2i", 0.1504, 0.2041, 0.5565], ["H", "2i", 0.113, 0.77, 0.1353], ["H", "2i", 0.314, 0.3917, 0.436], ["H", "2i", 0.3197, 0.8961, 0.0025], ["H", "2i", 0.319, 0.8546, 0.3845], ["H", "2i", 0.4811, 0.6014, 0.1235], ["H", "2i", 0.5082, 1.0019, 0.2505], ["O", "2i", 0.2303, 0.7775, 0.6752], ["S", "2i", 0.0265, 0.2775, 0.2794]], "relaxed_in": "r²SCAN+rVV10", "starting_structure": "a measured one from the Crystallography Open Database"}, "ground_state": {"method": "r²SCAN+rVV10", "program": "dft", "energy_above_hull_meV_per_atom": 140, "magnetic_order": "none"}, "notes_on_the_results": {"notes": ["By Löwdin's projections, O's p orbital along the axis of Vzz holds 1.37 electrons, and the two across it 1.81 each on average. These counts move charge from anions to cations, so they compare only between sites with like neighbours, and to about 0.03 electron. In our tests such counts followed large changes of a gradient, but not always those of about 10%.", "The remaining notes are on the crystal's structure and ground state.", "Its volume ends 11% smaller and its cell's c ends 7% shorter than in the measured structure from which it began. The calculation leaves out thermal and zero-point expansion."]}, "run_times": {"this_property": ["r²SCAN+rVV10 single point with electric field gradients (24 atoms, 196 k-points): 10 s on 16 vCPUs (Intel Xeon).", "r²SCAN+rVV10 single point (24 atoms, 196 k-points): 7 s on 16 vCPUs (AMD EPYC).", "Together these used 4.5 vCPU-minutes."]}}